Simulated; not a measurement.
{"formula": "Sc3Au2Sn", "space_group": "Cmmm", "property": "electric field gradients and quadrupole couplings", "method": {"name": "r²SCAN", "program": "dft", "known_error": "These runs use's own PAW data, which differ from the ground state's."}, "notes": ["The gradients are for atoms at rest. Vzz is the tensor's principal value of largest size. A coupling is the size of eQVzz/h, for the isotope's tabulated quadrupole moment Q (Stone, IAEA, INDC(NDS)-0833, 2021). A site's number counts its element's sites in the structure's order.", "Spin–orbit coupling is left out, which can move the gradients at and beside Au and Sn. In our tests it moved some heavy elements' by next to nothing, and Bi's in Bi₂Se₃ by over half."], "caution": "Some of these results are doubtful; see the notes after them.", "values": {"sites": {"Sc1": {"Vzz_1e21_V_per_m2": 1.52, "asymmetry": 0.51, "isotope": "45Sc", "quadrupole_coupling_size_MHz": 8.1, "highest_NQR_line_MHz": 1.69}, "Sc2": {"Vzz_1e21_V_per_m2": -0.98, "asymmetry": 0.0, "isotope": "45Sc", "quadrupole_coupling_size_MHz": 5.2, "highest_NQR_line_MHz": 1.11}, "Au": {"Vzz_1e21_V_per_m2": -4.05, "asymmetry": 0.63, "Vzz_axis": "along c", "isotope": "197Au", "quadrupole_coupling_size_MHz": 53.5, "highest_NQR_line_MHz": 28.5}, "Sn": {"Vzz_1e21_V_per_m2": -6.44, "asymmetry": 0.92}}}, "structure": {"cell": {"a": 4.889, "b": 14.639, "c": 3.427}, "sites": [["Sc", "2a", 0, 0, 0], ["Sc", "4i", 0, 0.3249, 0], ["Au", "4j", 0, 0.1637, 0.5], ["Sn", "2c", 0.5, 0, 0.5]], "relaxed_in": "r²SCAN", "starting_structure": "a calculated one from the Alexandria database"}, "ground_state": {"method": "r²SCAN", "program": "dft", "energy_above_hull_meV_per_atom": 80, "magnetic_order": "none"}, "notes_on_the_results": {"notes": ["At Au, a coarser mesh of k-points changes the gradient by 8%.", "By Löwdin's projections in the DFT code, Au's d orbitals hold 9.61 electrons, and dxy + dx²−y² − (dxz + dyz)/2 − dz² is 0.00, with z along the axis of Vzz. These counts move charge from anions to cations, so they compare only between sites with like neighbours, and to about 0.03 electron. A positive imbalance makes Vzz more positive, but uneven p orbitals, which aren't counted, often outweigh it.", "The gradient at Au is less sure than the known error says. Those of linear gold(I) were 11 to 38% too small, and those of square-planar gold(III) up to 1.9 mm/s off, most of all where the measured one is near zero.", "At Sc1, Sc2 and Sn, a coarser mesh of k-points may change the gradient by up to a quarter, or by 0.04 × 10²¹ V/m² where it is small.", "Where the asymmetry is near 1, Vzz's sign and axis say little."]}, "run_times": {"this_property": ["r²SCAN single point with electric field gradients (6 atoms, 3,072 k-points): 69 s on 4 vCPUs (Intel Xeon).", "r²SCAN single point with electric field gradients on a coarser k-mesh as a check (6 atoms, 1,404 k-points): 38 s on 4 vCPUs (Intel Xeon).", "r²SCAN single point (6 atoms, 720 k-points): 23 s on 4 vCPUs (AMD EPYC).", "Together these used 8.7 vCPU-minutes."]}}